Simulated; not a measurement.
{"material": "Co(0001) on Zr-ended SrZrO₃(101) (orthorhombic perovskite structure)", "family": "metal films on oxides and halides", "design": {"metal": "Co(0001)", "substrate": "SrZrO3(101):Zr"}, "interface": "Co(0001) on Zr-ended SrZrO₃(101) (orthorhombic perovskite structure)", "metal_structure": "hcp", "model": "A clean film on a clean face, at 0 K. It is strained to a common cell with at least six of its atoms to a layer, and never to a smaller one or a multiple of that, even where the two lattices match, so it usually meets the face at many different sites. The work of adhesion is the work to part them, or twice the metal's surface energy if that is less. The contact angle follows from it by the Young–Dupré equation.", "method": "r²SCAN+rVV10 with PAW at 450 eV, in the DFT code. The learned potential PET-MAD searched for the face's reconstruction and the film's placing, and DFT relaxed the lowest that it found, with the ceramic's lower half held and the film's outer layers rigid. There is no dipole correction. Each material's crystal and surface energy, and an insulator's band edges, were calculated once beforehand, and aren't among this design's timed runs.", "check_against_measurements": {"summary": "The work of adhesion was compared with published wetting, mostly read at second hand (Harding 1970, Ogino 1973, Li 1992, Gladkikh 2015, and others). Nearly all is of liquid drops, whose works were divided by 0.78, the median ratio of the liquids' measured tensions to the calculated surface energies. On 46 pairs, changes were 0.73 J/m² off, against 0.84 for predicting none, but changes of substrate alone were no better than predicting none, and Fe, Co and Ni on silica came out about 1 J/m² too low. So the least change is supported only for a change of metal. A single contact angle, fitted to all pairs, does better, at 0.60. Pairs that reacted in the laboratory were left out, though some are allowed here, such as Ti on MgO. The angle was not scored, and the height and the barrier are unchecked. Three pairs that were found later, on Y₂O₃ and BaTiO₃, were missed by 0.4 to 0.6 J/m², and leave those figures nearly as they are. Only 16 of the listed crystals were compared, so the rest are unchecked, as are films of Sb, Bi and compounds.", "properties": {"work of adhesion": {"bar": "missed, with an error in a change of 0.73 J/m² where at most 0.45 was allowed, and 73% of signs right where 80% were needed", "least_change_taken_as_resolved": "0.8 J/m²"}}, "failed": {"a work of adhesion's change between two substrates": "an error in a change of 0.68 J/m², against a bar of 0.45 and 0.60 for predicting no change"}}, "known_limit": "The work to part is the strained film's, while the metal's surface energy is the unstrained one. The contact angle, the cap on the work of adhesion and any interface energy therefore mix the two, and may be biased where the strain changes the film's area by over 5%, as it does in this cell. The size of that bias wasn't calculated.", "warnings": ["This face's ending names its highest atoms, or an ionic crystal's highest cation, which needn't make up its whole outer plane.", "The pair was screened for reactions by a potential with no spin, which can miss this metal's."], "work_of_adhesion_J_per_m2": 1.52, "work_to_part_J_per_m2": 1.52, "work_to_part_before_sides_relax_J_per_m2": 2.27, "work_to_part_by_PET_MAD_J_per_m2": 1.55, "given_back_as_sides_relax_J_per_m2": {"film": 0.4, "ceramic": 0.36}, "contact_angle_degrees": 114, "metal_surface_energy_J_per_m2": 2.55, "ceramic_surface_energy_mean_of_both_faces_J_per_m2": 1.44, "first_layer_above_highest_ceramic_atom_angstrom": 2.27, "first_layer_to_nearest_ceramic_atom": {"Co–Sr": {"least_angstrom": 4.11, "mean_angstrom": 4.9, "film_atoms": 28, "film_atoms_near_the_least": 3, "near_means_within_angstrom": 0.35}, "Co–O": {"least_angstrom": 1.9, "mean_angstrom": 2.87, "film_atoms": 28, "film_atoms_near_the_least": 8, "near_means_within_angstrom": 0.35}, "Co–Zr": {"least_angstrom": 2.83, "mean_angstrom": 3.24, "film_atoms": 28, "film_atoms_near_the_least": 16, "near_means_within_angstrom": 0.35}}, "in_the_top_angstrom_of_a_cell_of_the_bare_face": "8 O and 4 Zr", "area_angstrom2": 134.3, "film_principal_strains": [-0.041, -0.0491], "angle_as_laid_between_film_shortest_in_plane_bond_and_face_shortest_repeat_degrees": 0.0, "k_mesh": [3, 2, 1], "electron_barrier_with_HSE06_edges_eV": 2.19, "ceramic_HSE06_gap_on_its_mesh_eV": 5.34, "barrier_range_over_the_middle_atoms_eV": 0.49, "barrier_definition": "The bulk's HSE06 conduction edge, lined up on the electrostatic potential at the slab's middle atoms, less the slab's r²SCAN+rVV10 Fermi level. The range is the span of those atoms' line-ups. That span is between single sites of a thin, relaxed slab, and isn't the mean's error. In 173 test designs the innermost atoms alone moved the mean by at most about 0.25 eV.", "bulk_HSE06_and_r2SCAN_edges_seconds_on_16_CPUs": 61, "crystals": ["SrZrO₃ is indexed in Pnma, with a = 5.824 Å, b = 8.187 Å, c = 5.776 Å, as DFT relaxed it. It started from the Crystallography Open Database's entry 1528398, which PET-MAD relaxed first."], "structure_relaxed_by_PET_MAD": {"cell_angstrom": [[0.0, 8.187, 0.0], [-16.406, 0.0, 0.0], [0.0, 0.0, 25.55]], "elements": ["Sr", "Sr", "Sr", "Sr", "O", "O", "O", "O", "O", "O", "O", "O", "Sr", "Sr", "Sr", "Sr", "O", "O", "O", "O", "O", "O", "O", "O", "Zr", "Zr", "Zr", "Zr", "Zr", "Zr", "Zr", "Zr", "O", "O", "O", "O", "O", "O", "O", "O", "Sr", "Sr", "Sr", "Sr", "O", "O", "O", "O", "O", "O", "O", "O", "Sr", "Sr", "Sr", "Sr", "O", "O", "O", "O", "O", "O", "O", "O", "Zr", "Zr", "Zr", "Zr", "Zr", "Zr", "Zr", "Zr", "O", "O", "O", "O", "O", "O", "O", "O", "Co", "Co", "Co", "Co", "Co", "Co", "Co", "Co", "Co", "Co", "Co", "Co", "Co", "Co", "Co", "Co", "Co", "Co", "Co", "Co", "Co", "Co", "Co", "Co", "Co", "Co", "Co", "Co", "Co", "Co", "Co", "Co", "Co", "Co", "Co", "Co", "Co", "Co", "Co", "Co", "Co", "Co", "Co", "Co", "Co", "Co", "Co", "Co", "Co", "Co", "Co", "Co", "Co", "Co", "Co", "Co", "Co", "Co", "Co", "Co", "Co", "Co", "Co", "Co", "Co", "Co", "Co", "Co", "Co", "Co", "Co", "Co", "Co", "Co", "Co", "Co", "Co", "Co", "Co", "Co", "Co", "Co", "Co", "Co", "Co", "Co", "Co", "Co", "Co", "Co", "Co", "Co", "Co", "Co", "Co", "Co", "Co", "Co", "Co", "Co", "Co", "Co", "Co", "Co", "Co", "Co", "Co", "Co", "Co", "Co", "Co", "Co"], "positions_angstrom": [[-2.002, 6.142, 5.512], [-10.205, 6.142, 5.512], [-6.499, 6.141, 5.531], [-14.701, 6.141, 5.531], [-3.818, 3.743, 5.502], [-12.02, 3.743, 5.502], [-3.817, 0.35, 5.502], [-12.02, 0.35, 5.502], [-0.202, 4.5, 5.5], [-8.404, 4.5, 5.5], [-0.201, 7.784, 5.501], [-8.404, 7.784, 5.501], [-5.771, 2.047, 5.718], [-13.973, 2.047, 5.718], [-1.976, 2.047, 5.717], [-10.179, 2.047, 5.717], [-7.9, 2.047, 7.051], [-16.103, 2.047, 7.051], [-6.089, 4.44, 7.231], [-14.292, 4.44, 7.231], [-6.089, 7.843, 7.231], [-14.292, 7.843, 7.231], [-3.619, 6.141, 7.321], [-11.822, 6.141, 7.321], [-8.147, 0.014, 7.489], [-16.35, 0.014, 7.489], [-8.147, 4.08, 7.488], [-16.35, 4.08, 7.488], [-4.026, 8.182, 7.489], [-12.229, 8.182, 7.489], [-4.026, 4.1, 7.489], [-12.229, 4.1, 7.489], [-4.418, 2.047, 7.766], [-12.62, 2.047, 7.766], [-1.981, 3.769, 7.832], [-10.184, 3.769, 7.832], [-1.981, 0.325, 7.832], [-10.184, 0.325, 7.832], [-0.16, 6.141, 7.92], [-8.363, 6.141, 7.92], [-6.208, 6.143, 9.451], [-14.363, 6.138, 9.468], [-2.064, 6.139, 9.538], [-10.303, 6.138, 9.505], [-7.777, 3.746, 9.556], [-16.006, 3.74, 9.616], [-7.776, 0.345, 9.561], [-16.009, 0.358, 9.618], [-4.316, 4.475, 9.664], [-12.571, 4.409, 9.582], [-4.318, 7.815, 9.663], [-12.574, 7.87, 9.58], [-1.807, 2.048, 9.748], [-9.991, 2.046, 9.668], [-6.03, 2.046, 9.831], [-14.168, 2.048, 9.766], [-3.919, 2.051, 11.201], [-12.067, 2.045, 11.1], [-1.975, 4.26, 11.206], [-10.152, 4.162, 11.015], [-1.975, 8.011, 11.217], [-10.154, 8.115, 11.014], [-8.091, 6.14, 11.041], [-16.19, 6.14, 11.136], [-3.964, 8.229, 11.66], [-12.117, 8.226, 11.564], [-8.195, -0.089, 11.582], [-16.327, -0.071, 11.647], [-8.19, 4.18, 11.571], [-16.328, 4.165, 11.646], [-3.963, 4.06, 11.663], [-12.114, 4.05, 11.569], [-0.292, 2.047, 11.831], [-8.151, 2.045, 11.797], [-6.098, 4.035, 11.876], [-14.208, 3.888, 11.933], [-6.1, 0.046, 11.885], [-14.208, 0.196, 11.931], [-4.122, 6.148, 12.356], [-12.273, 6.139, 11.833], [-13.709, 12.245, 13.798], [-13.714, 8.214, 13.8], [-14.809, 6.15, 14.123], [-15.972, 12.285, 14.252], [-14.818, 10.236, 14.181], [-15.987, 8.189, 14.261], [-17.116, 6.131, 14.128], [-18.288, 12.245, 14.082], [-17.114, 10.224, 13.67], [-18.288, 8.18, 14.058], [-19.436, 6.119, 13.93], [-20.618, 12.244, 14.286], [-19.461, 10.227, 14.096], [-20.611, 8.219, 14.272], [-21.738, 6.126, 13.978], [-22.906, 12.267, 13.769], [-21.791, 10.24, 14.138], [-22.9, 8.187, 13.775], [-24.148, 6.128, 14.085], [-25.34, 12.286, 14.176], [-24.236, 10.23, 13.682], [-25.302, 8.173, 14.201], [-26.477, 6.147, 14.12], [-27.691, 12.27, 14.192], [-26.516, 10.239, 14.131], [-27.654, 8.187, 14.168], [-12.402, 6.135, 13.726], [-12.439, 10.212, 14.102], [-13.58, 5.41, 15.932], [-13.603, 9.497, 16.013], [-14.749, 7.461, 16.072], [-15.94, 5.445, 16.099], [-14.758, 11.566, 16.083], [-15.95, 9.542, 16.103], [-17.131, 7.471, 16.094], [-18.299, 5.422, 16.002], [-17.131, 11.551, 16.055], [-18.271, 9.519, 15.968], [-19.448, 7.461, 16.073], [-20.636, 5.452, 16.091], [-19.441, 11.555, 16.099], [-20.639, 9.534, 16.104], [-21.837, 7.456, 16.044], [-22.957, 5.404, 15.928], [-21.833, 11.549, 16.094], [-23.004, 9.496, 15.943], [-24.13, 7.468, 16.046], [-25.306, 5.434, 16.064], [-24.121, 11.55, 15.964], [-25.312, 9.539, 16.057], [-26.498, 7.465, 16.093], [-27.673, 5.445, 16.052], [-26.488, 11.562, 16.094], [-27.672, 9.526, 16.064], [-12.456, 7.456, 15.962], [-12.449, 11.57, 16.041], [-13.602, 12.251, 18.046], [-13.602, 8.157, 18.046], [-14.773, 6.11, 18.046], [-15.945, 12.251, 18.046], [-14.773, 10.204, 18.046], [-15.945, 8.157, 18.046], [-17.117, 6.11, 18.046], [-18.289, 12.251, 18.046], [-17.117, 10.204, 18.046], [-18.289, 8.157, 18.046], [-19.461, 6.11, 18.046], [-20.632, 12.251, 18.046], [-19.461, 10.204, 18.046], [-20.632, 8.157, 18.046], [-21.804, 6.11, 18.046], [-22.976, 12.251, 18.046], [-21.804, 10.204, 18.046], [-22.976, 8.157, 18.046], [-24.148, 6.11, 18.046], [-25.32, 12.251, 18.046], [-24.148, 10.204, 18.046], [-25.32, 8.157, 18.046], [-26.492, 6.11, 18.046], [-27.664, 12.251, 18.046], [-26.492, 10.204, 18.046], [-27.664, 8.157, 18.046], [-12.43, 6.11, 18.046], [-12.43, 10.204, 18.046], [-13.602, 5.428, 20.05], [-13.602, 9.522, 20.05], [-14.773, 7.475, 20.05], [-15.945, 5.428, 20.05], [-14.773, 11.569, 20.05], [-15.945, 9.522, 20.05], [-17.117, 7.475, 20.05], [-18.289, 5.428, 20.05], [-17.117, 11.569, 20.05], [-18.289, 9.522, 20.05], [-19.461, 7.475, 20.05], [-20.632, 5.428, 20.05], [-19.461, 11.569, 20.05], [-20.632, 9.522, 20.05], [-21.804, 7.475, 20.05], [-22.976, 5.428, 20.05], [-21.804, 11.569, 20.05], [-22.976, 9.522, 20.05], [-24.148, 7.475, 20.05], [-25.32, 5.428, 20.05], [-24.148, 11.569, 20.05], [-25.32, 9.522, 20.05], [-26.492, 7.475, 20.05], [-27.664, 5.428, 20.05], [-26.492, 11.569, 20.05], [-27.664, 9.522, 20.05], [-12.43, 7.475, 20.05], [-12.43, 11.569, 20.05]]}, "structure_relaxed_by_DFT": {"cell_angstrom": [[0.0, 8.187, 0.0], [-16.406, 0.0, 0.0], [0.0, 0.0, 25.55]], "elements": ["Sr", "Sr", "Sr", "Sr", "O", "O", "O", "O", "O", "O", "O", "O", "Sr", "Sr", "Sr", "Sr", "O", "O", "O", "O", "O", "O", "O", "O", "Zr", "Zr", "Zr", "Zr", "Zr", "Zr", "Zr", "Zr", "O", "O", "O", "O", "O", "O", "O", "O", "Sr", "Sr", "Sr", "Sr", "O", "O", "O", "O", "O", "O", "O", "O", "Sr", "Sr", "Sr", "Sr", "O", "O", "O", "O", "O", "O", "O", "O", "Zr", "Zr", "Zr", "Zr", "Zr", "Zr", "Zr", "Zr", "O", "O", "O", "O", "O", "O", "O", "O", "Co", "Co", "Co", "Co", "Co", "Co", "Co", "Co", "Co", "Co", "Co", "Co", "Co", "Co", "Co", "Co", "Co", "Co", "Co", "Co", "Co", "Co", "Co", "Co", "Co", "Co", "Co", "Co", "Co", "Co", "Co", "Co", "Co", "Co", "Co", "Co", "Co", "Co", "Co", "Co", "Co", "Co", "Co", "Co", "Co", "Co", "Co", "Co", "Co", "Co", "Co", "Co", "Co", "Co", "Co", "Co", "Co", "Co", "Co", "Co", "Co", "Co", "Co", "Co", "Co", "Co", "Co", "Co", "Co", "Co", "Co", "Co", "Co", "Co", "Co", "Co", "Co", "Co", "Co", "Co", "Co", "Co", "Co", "Co", "Co", "Co", "Co", "Co", "Co", "Co", "Co", "Co", "Co", "Co", "Co", "Co", "Co", "Co", "Co", "Co", "Co", "Co", "Co", "Co", "Co", "Co", "Co", "Co", "Co", "Co", "Co", "Co"], "positions_angstrom": [[-2.002, 6.142, 5.512], [-10.205, 6.142, 5.512], [-6.499, 6.141, 5.531], [-14.701, 6.141, 5.531], [-3.818, 3.743, 5.502], [-12.02, 3.743, 5.502], [-3.817, 0.35, 5.502], [-12.02, 0.35, 5.502], [-0.202, 4.5, 5.5], [-8.404, 4.5, 5.5], [-0.201, 7.784, 5.501], [-8.404, 7.784, 5.501], [-5.771, 2.047, 5.718], [-13.973, 2.047, 5.718], [-1.976, 2.047, 5.717], [-10.179, 2.047, 5.717], [-7.9, 2.047, 7.051], [-16.103, 2.047, 7.051], [-6.089, 4.44, 7.231], [-14.292, 4.44, 7.231], [-6.089, 7.843, 7.231], [-14.292, 7.843, 7.231], [-3.619, 6.141, 7.321], [-11.822, 6.141, 7.321], [-8.147, 0.014, 7.489], [-16.35, 0.014, 7.489], [-8.147, 4.08, 7.488], [-16.35, 4.08, 7.488], [-4.026, 8.182, 7.489], [-12.229, 8.182, 7.489], [-4.026, 4.1, 7.489], [-12.229, 4.1, 7.489], [-4.418, 2.047, 7.766], [-12.62, 2.047, 7.766], [-1.981, 3.769, 7.832], [-10.184, 3.769, 7.832], [-1.981, 0.325, 7.832], [-10.184, 0.325, 7.832], [-0.16, 6.141, 7.92], [-8.363, 6.141, 7.92], [-6.181, 6.139, 9.443], [-14.386, 6.144, 9.457], [-2.099, 6.14, 9.593], [-10.308, 6.144, 9.5], [-7.759, 3.736, 9.562], [-15.984, 3.74, 9.615], [-7.759, 0.363, 9.566], [-15.988, 0.355, 9.619], [-4.341, 4.417, 9.639], [-12.57, 4.429, 9.585], [-4.344, 7.858, 9.638], [-12.573, 7.86, 9.584], [-1.823, 2.045, 9.74], [-9.979, 2.05, 9.67], [-5.98, 2.05, 9.779], [-14.174, 2.047, 9.768], [-3.934, 2.044, 11.238], [-12.059, 2.052, 11.11], [-1.941, 4.153, 11.165], [-10.148, 4.173, 11.055], [-1.945, 8.128, 11.164], [-10.151, 8.116, 11.059], [-8.091, 6.146, 11.027], [-16.219, 6.143, 11.164], [-3.969, 8.203, 11.613], [-12.124, 8.232, 11.527], [-8.169, -0.08, 11.526], [-16.336, -0.058, 11.606], [-8.165, 4.185, 11.524], [-16.332, 4.152, 11.596], [-3.965, 4.07, 11.617], [-12.118, 4.062, 11.528], [-0.218, 2.049, 11.88], [-8.181, 2.052, 11.779], [-6.083, 4.109, 11.904], [-14.217, 3.886, 11.893], [-6.085, -0.01, 11.912], [-14.222, 0.215, 11.896], [-3.768, 6.136, 11.937], [-12.264, 6.146, 11.828], [-13.823, 12.219, 13.782], [-13.826, 8.229, 13.786], [-14.788, 6.167, 14.382], [-16.053, 12.313, 14.464], [-14.908, 10.24, 14.454], [-16.095, 8.196, 14.493], [-17.208, 6.14, 14.342], [-18.352, 12.255, 14.281], [-17.151, 10.235, 13.706], [-18.377, 8.167, 14.253], [-19.59, 6.133, 13.761], [-20.651, 12.274, 14.507], [-19.536, 10.227, 14.295], [-20.673, 8.206, 14.481], [-21.847, 6.139, 14.441], [-22.928, 12.296, 13.825], [-21.964, 10.25, 14.394], [-22.924, 8.142, 13.836], [-24.197, 6.13, 14.312], [-25.392, 12.276, 14.362], [-24.324, 10.234, 13.674], [-25.339, 8.202, 14.411], [-26.554, 6.15, 14.381], [-27.826, 12.302, 14.419], [-26.601, 10.248, 14.389], [-27.769, 8.179, 14.376], [-12.466, 6.15, 13.726], [-12.54, 10.221, 14.332], [-13.64, 5.377, 16.22], [-13.682, 9.462, 16.314], [-14.831, 7.466, 16.364], [-16.016, 5.434, 16.413], [-14.823, 11.573, 16.379], [-16.041, 9.539, 16.41], [-17.208, 7.461, 16.415], [-18.376, 5.415, 16.291], [-17.202, 11.53, 16.328], [-18.349, 9.512, 16.248], [-19.522, 7.44, 16.34], [-20.685, 5.451, 16.409], [-19.523, 11.553, 16.415], [-20.714, 9.533, 16.406], [-21.907, 7.481, 16.385], [-23.054, 5.376, 16.319], [-21.906, 11.567, 16.366], [-23.093, 9.474, 16.234], [-24.202, 7.454, 16.311], [-25.388, 5.419, 16.369], [-24.19, 11.529, 16.19], [-25.388, 9.546, 16.329], [-26.565, 7.482, 16.396], [-27.749, 5.45, 16.334], [-26.571, 11.579, 16.396], [-27.747, 9.512, 16.376], [-12.544, 7.433, 16.207], [-12.532, 11.544, 16.326], [-13.682, 12.249, 18.446], [-13.682, 8.155, 18.446], [-14.853, 6.108, 18.446], [-16.025, 12.249, 18.446], [-14.853, 10.202, 18.446], [-16.025, 8.155, 18.446], [-17.197, 6.108, 18.446], [-18.369, 12.249, 18.446], [-17.197, 10.202, 18.446], [-18.369, 8.155, 18.446], [-19.541, 6.108, 18.446], [-20.712, 12.249, 18.446], [-19.541, 10.202, 18.446], [-20.712, 8.155, 18.446], [-21.884, 6.108, 18.446], [-23.056, 12.249, 18.446], [-21.884, 10.202, 18.446], [-23.056, 8.155, 18.446], [-24.228, 6.108, 18.446], [-25.4, 12.249, 18.446], [-24.228, 10.202, 18.446], [-25.4, 8.155, 18.446], [-26.572, 6.108, 18.446], [-27.743, 12.249, 18.446], [-26.572, 10.202, 18.446], [-27.743, 8.155, 18.446], [-12.51, 6.108, 18.446], [-12.51, 10.202, 18.446], [-13.681, 5.426, 20.45], [-13.681, 9.52, 20.45], [-14.853, 7.473, 20.45], [-16.025, 5.426, 20.45], [-14.853, 11.566, 20.45], [-16.025, 9.52, 20.45], [-17.197, 7.473, 20.45], [-18.369, 5.426, 20.45], [-17.197, 11.566, 20.45], [-18.369, 9.52, 20.45], [-19.541, 7.473, 20.45], [-20.712, 5.426, 20.45], [-19.541, 11.566, 20.45], [-20.712, 9.52, 20.45], [-21.884, 7.473, 20.45], [-23.056, 5.426, 20.45], [-21.884, 11.566, 20.45], [-23.056, 9.52, 20.45], [-24.228, 7.473, 20.45], [-25.4, 5.426, 20.45], [-24.228, 11.566, 20.45], [-25.4, 9.52, 20.45], [-26.572, 7.473, 20.45], [-27.743, 5.426, 20.45], [-26.572, 11.566, 20.45], [-27.743, 9.52, 20.45], [-12.51, 7.473, 20.45], [-12.51, 11.566, 20.45]]}, "run_times": ["search of a film's placings with PET-MAD (192 atoms): 245 s on 16 vCPUs (AMD EPYC).", "r²SCAN+rVV10 relaxation of a slab, 3 runs (112 to 192 atoms): 164 to 3,104 s each on 60 vCPUs (AMD EPYC).", "r²SCAN+rVV10 relaxation of a slab, 2 runs (80 atoms): 104 to 733 s each on 16 vCPUs (AMD EPYC, Intel Xeon).", "r²SCAN+rVV10 levels of a slab (192 atoms): 211 s on 60 vCPUs (AMD EPYC)."]}